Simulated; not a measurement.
{"formula": "NiCoAs2S2", "space_group": "P2_1", "property": "magnetic ground state among collinear orders", "method": {"name": "r²SCAN", "program": "dft", "known_error": "On metals of V to Ni other than oxides and halides in our tests, it told rightly whether a magnet has a net moment or is an antiferromagnet in 82 of 96, made strong magnets' net moments 14% too large on average, and gave moments to 13 of 22 that have no magnetic order. Its competing phases and elements may have used any of our builds. Put on one zero, their energies agreed within 0.13 meV per atom in nine of ten, but about one magnetic run in fifty ended in another state."}, "notes": ["The moments are spins alone, and a site's is that within a sphere whose radius is about 0.4 of its atom's shortest bond.", "A label such as As2 counts that element's sites, in the structure's order.", "The polarisation is averaged over about 0.1 eV.", "r²SCAN can give a metal moments that are too large, or that the real one lacks, and can choose the wrong order."], "caution": "Some of these results are doubtful; see the notes after them.", "values": {"magnetic_order": "ferromagnetic", "kind_of_order_is_decided_in_this_method": true, "net_moment_μB_per_formula_unit": 1.0, "magnetisation_T": 0.13, "site_moments_μB": {"Ni": 0.61, "Co": 0.44, "As2": -0.03, "S1": 0.06}, "spin_polarisation_at_fermi_level_percent": 100, "whole_band_gap_of_the_insulating_spin_eV": 1.09, "list_of_orders": [{"order": "parallel spins", "energy_meV_per_magnetic_atom": 0}, {"order": "spins opposed in all of the Ni–Ni pairs at 3.93 Å, none of the Co–Co pairs at 3.94 Å, 1/4 of the Co–Ni pairs at 3.94 Å and 1/3 of the Ni–Ni pairs at 5.63 Å (0.2 μB on Co)", "energy_meV_per_magnetic_atom": 17.5}, {"order": "spins opposed in none of the Ni–Ni pairs at 3.93 Å and 1/3 at 5.63 Å (0.1 μB on Co)", "energy_meV_per_magnetic_atom": 17.9}]}, "structure": {"cell": {"a": 5.633, "b": 5.637, "c": 5.629, "beta": 90.04}, "sites": [["Ni", "2a", 0.0061, 0, 0.2437], ["Co", "2a", 0.4953, 0.9885, 0.7443], ["As", "2a", 0.1238, 0.6103, 0.366], ["As", "2a", 0.3858, 0.3721, 0.8716], ["S", "2a", 0.1209, 0.8813, 0.8622], ["S", "2a", 0.3891, 0.1124, 0.3692]], "relaxed_in": "r²SCAN", "starting_structure": "a calculated one from the Materials Project"}, "ground_state": {"method": "r²SCAN", "program": "dft", "energy_above_hull_meV_per_atom": 14}, "notes_on_the_results": {"notes": ["By their coarse meshes of k-points, the list's energies can be several meV off.", "This is the lowest state found from 22 collinear starts. The list's distances and energies, per Ni or Co atom, are from rougher runs with fewer k-points, on the structure relaxed from parallel spins. With the two compared states relaxed and with the full k-points, the best other state (spins opposed in none of the Ni–Ni pairs at 3.93 Å and 1/3 at 5.63 Å) lies 18.3 meV per Ni or Co atom higher. The list leaves out further states, from +25 up.", "It is a half-metal, with its gap in the minority spin."]}}